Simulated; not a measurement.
{"formula": "Sr11Re4O24", "space_group": "I4_1/a", "property": "band gap and magnetic moments under pressure", "method": {"name": "r²SCAN, from cells of slightly less and more volume with the shape and atoms relaxed, at 0 K", "program": "dft", "known_error": "In our tests of r²SCAN on nine mostly stiff crystals without moments, the gap's dE/d ln V was on average 1.0 eV from the measured one and its dE/dP 7 meV per GPa, though a soft crystal's error per GPa can be many times that, and those tests say nothing of a magnet's slopes."}, "notes": ["The slopes leave out spin–orbit coupling, which can change them.", "The remaining notes are on the crystal's structure and ground state.", "The magnetic orders were compared without spin–orbit coupling, which is strong on Re, and can change which is lowest.", "r²SCAN can choose the wrong magnetic order, or give one to a crystal that really has none."], "caution": "Some of these results are doubtful; see the notes after them.", "structure": {"origin_choice": 2, "cell": {"a": 11.651, "c": 16.222}, "sites": [["Sr", "4a", 0, 0.25, 0.125], ["Sr", "8e", 0, 0.25, 0.3638], ["Sr", "16f", 0.0234, 0.0372, 0.7167], ["Sr", "16f", 0.2036, 0.0144, 0.1384], ["Re", "8c", 0, 0, 0], ["Re", "8d", 0, 0, 0.5], ["O", "16f", 0.0123, 0.4713, 0.118], ["O", "16f", 0.079, 0.4233, 0.5844], ["O", "16f", 0.0941, 0.1274, 0.4774], ["O", "16f", 0.1048, 0.4397, 0.4234], ["O", "16f", 0.1109, 0.1144, 0.9948], ["O", "16f", 0.122, 0.3856, 0.9789]], "relaxed_in": "r²SCAN", "starting_structure": "a calculated one from the Materials Project"}, "values": {"gap_slope_with_pressure_meV_per_GPa": 7.4, "gap_slope_with_log_volume_eV": -0.71, "least_direct_gap_slope_with_log_volume_eV": -0.87, "log_moment_slope_with_log_volume": 0.77, "hydrostatic_bulk_modulus_GPa": 97.0}, "ground_state": {"method": "r²SCAN", "program": "dft", "energy_above_hull_meV_per_atom": 0, "band_gap_eV": 0.06, "band_gap_with_spin_orbit_eV": 0.06, "magnetic_order": "ferromagnetic", "kind_of_order_is_decided_in_this_method": false}, "notes_on_the_results": {"notes": ["With 1% less and more volume (steps of 0.01 in ln V), and the shape and atoms relaxed, in the same magnetic order, the pressure changes by +1.00 and −0.94 GPa, which is a bulk modulus of 97.0 GPa. Each 1% of volume changes a by 0.24% and c by 0.51%.", "The r²SCAN gap changes by +9 meV when squeezed and by −6 meV when stretched, so dE/d ln V is −0.71 eV and dE/dP is 7.4 meV per GPa.", "The least direct gap changes by +10 meV when squeezed and by −8 meV when stretched, so its dE/d ln V is −0.87 eV and its dE/dP is 9.0 meV per GPa.", "The integral of the spin density's size, which is 0.06 μB per atom, changes by −0.85% when squeezed and by +0.68% when stretched, so d ln m/d ln V is 0.77. The net moment doesn't change.", "Its elastic constants didn't settle whether the structure is mechanically stable, and these results are for it with its symmetry kept.", "A slope of under 1 eV in the volume is within the method's error, so even its sign is unsure.", "The remaining notes are on the crystal's structure and ground state.", "The magnetic order is undecided, since the lowest states are too close to rank with confidence.", "The ground state's band edges weren't searched for again with spin–orbit coupling, so its gap with that may be too wide.", "Without a U, the gap in r²SCAN of a compound with moments on an open d shell can be several times too narrow."]}, "run_times": {"this_property": ["r²SCAN relaxation in a fixed cell, 5 runs (78 atoms, 108 k-points, spin-polarised): from 4.4 min (1 step) to 21 min (6 steps) on 16 vCPUs (Intel Xeon), summing to 53 min.", "r²SCAN single point with band energies, 3 runs (78 atoms, 108 k-points, bands at 45 k-points, spin-polarised): 2.2 to 5.7 min each on 16 vCPUs, summing to 14 min.", "Together these used 18 vCPU-hours."]}}